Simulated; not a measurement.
{"formula": "CoNiSi4", "space_group": "P4/mmm", "property": "core-level shift in X-ray photoemission", "of": {"line": "Si 2p", "reference": "silicon, in space group 227"}, "method": {"name": "r²SCAN without spin–orbit coupling, with a core electron lifted to the Fermi level on one atom in a supercell of 48 atoms, and the valence electrons relaxed (ΔSCF). Our own script subtracts the reference crystal's result", "program": "VASP 6.6.1, with our DFT code and pydefect 0.10.1 for a charged supercell's images", "known_error": "In our tests on 43 lines of metals it missed the measured shifts by 0.3 eV on average, and Pd's and Pt's in intermetallics were about 0.6 too high."}, "notes": ["The reference is counted from its valence band's top, so the shift is higher than it would be from its Fermi level, by up to its gap. The reference's hole is corrected for its periodic images, and that is subtracted with it.", "A positive shift is a higher binding energy than the reference's. The initial-state part is from the level's depth in the ground state, and the screening part is positive where the hole is screened less well than in the reference. Satellites, vibrations and surfaces are left out.", "The level's depth is from the crystal's own cell, and the screening part from two runs of the supercell with the same settings, with the hole and without. There the hole's atom is a species of its own, and the others may have softer PAW files.", "The reference was calculated at its measured structure."], "caution": "Some of these results are doubtful; see the notes after them.", "values": {"binding_energy_from_the_fermi_level_eV": 99.69, "binding_energy_shift_eV": 0.9, "initial_state_part_eV": 1.06, "screening_part_eV": -0.16, "counted_from": "the Fermi level", "reference_counted_from": "the valence band's top"}, "structure": {"cell": {"a": 3.773, "c": 5.33}, "sites": [["Co", "1a", 0, 0, 0], ["Ni", "1d", 0.5, 0.5, 0.5], ["Si", "4i", 0, 0.5, 0.2458]], "relaxed_in": "r²SCAN", "starting_structure": "an ordered model of a disordered alloy, made by putting other elements into a structure from the Materials Project or the Crystallography Open Database and relaxing it with the learned potential PET-OMat"}, "ground_state": {"method": "r²SCAN", "program": "our DFT code", "energy_above_hull_meV_per_atom": 0, "magnetic_order": "none"}, "notes_on_the_results": {"notes": ["The supercell has few carriers with which to screen the hole, and its Fermi level rises by 0.3 eV, so the energy may be too high by up to that much."]}, "run_times": {"this_property": ["Our DFT code, r²SCAN DFPT permittivity and Born charges with their ground state (2 atoms, 9×9×9 k-mesh, 9×9×9 k-mesh for the density and further k-points of its own for the field's response): 3 s on 4 vCPUs (AMD EPYC).", "pydefect, image-charge correction: 2 s on 4 vCPUs (AMD EPYC).", "Its runs, timed or not, include those on its reference."]}}